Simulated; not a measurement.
{"step": "CH3OH* → CH2OH* + H*", "covered_by": "CO*, 10 in the cell, or 9.1 a nm²", "face": "Ir(211)", "about": "Part of a network of reactions for the thermal atomic layer deposition of Ir on itself. The slab was cut from the crystal at rev-vdW-DF2's lattice (a = 3.859 Å), and is 8.5 Å thick, with its lowest 50% of atoms held. It has (111) terraces three atoms wide, between (100) steps. In rev-vdW-DF2's tests of this slab with Cl, CO and an adatom, a finer k-mesh than the energies' moved an energy of adsorption by up to 0.008 eV (0.4%), a wider cell (where the site was the same) by 0.009 eV (0.5%), and more held layers by 0.02 eV (1.2%), where the percentages are of those energies' mean size.", "method": "Plane-wave PAW DFT in our DFT code. rev-vdW-DF2 made the structures and vibrations, from starts that learned potentials proposed, and r²SCAN+rVV10, optB88-vdW and RPBE are single points on those structures. optB88-vdW is close kin to rev-vdW-DF2, so their agreement shows little. RPBE has no dispersion, so it binds large fragments too weakly, to the slab and to each other. A star marks what is adsorbed. Energies are electronic, with no zero-point energy unless they say so. PET-MAD ran with D3 dispersion. The slab is Ir72, with its lowest 36 atoms held, in a cell of 1.09 nm² by 25 Å, with a dipole correction. Its k-mesh is 2×2 shifted for structures and 3×3 shifted for energies, which are extrapolated from a Gaussian smearing of 0.2 eV. Each energy had a search for lower electronic states. rev-vdW-DF2's also tested for a magnet, and the other methods have spin only where it found one. In a bond or a structure the slab's atoms are marked (s) and the layer's (l), and z is from the slab's highest atom under the layer alone. Atoms count as bonded within 1.22 times the sum of their covalent radii plus 0.1 Å, and hollows of different stacking aren't told apart. Wavenumbers are with the slab held still, so by the reduced mass the stretch of a bond to one of its atoms is too low, by up to about half where that atom is much the lighter. The layer is held still too, so the stretch of a heavy atom's bond to one of its light atoms can be several times too low. The layer's copies are spectators, and whatever the equation names is added to them. Every structure has that same count, which stay whole on the slab but are arranged anew, and its energy is taken against the layer alone, as its own search arranged it, which needn't be the lowest way. What is added can squeeze the spectators into the rest of a small cell, which can cost more than on a wide face at this coverage. Only a metal atom that is added, bare or in a complex, may bond to spectators, and not if one of its ligands is their like. Any other bond to one counts as another species, and so as another step. Whether such a layer would form, or last at a process's temperature, isn't tested here. Each reactant and product is at its lowest found, in a cell of its own with the whole layer.", "the_layer_alone_in_rev-vdW-DF2": {"copies_by_their_bonds": {"C to 1 Ir": 10}}, "search": "The learned potential PET-MAD began 18 scans and 40 guesses with the bonds half made, tried tops in 112 further arrangements of the spectators, and refined the lowest. DFT tried 3 of its lowest paths, and a lower one may exist. Moves between sites, of the spectators too, are taken to be faster than the step.", "known_errors": ["Against 15 barriers of small molecules on Ru, Rh, Ir and NiAl, derived from measurements (three are those of functionals that match molecular beams, one of them RPBE), the mean absolute error was 0.41 eV (46% of the mean size) in rev-vdW-DF2, 0.50 (55%) in r²SCAN+rVV10, 0.35 (39%) in optB88-vdW and 0.16 (18%) in RPBE. On average rev-vdW-DF2 put the 7 from the gas 0.56 eV (77%) too low, the 5 splittings on the surface 0.29 eV (31%) too low and the 3 recombinations 0.28 eV (22%) too high. In rev-vdW-DF2, 29 differences between them of over 0.2 eV (0.87 on average) were 58% off, and 86% had the right sign. So rev-vdW-DF2 missed our pass mark (0.2 eV and 25%, with differences under 50% off and 85% right in sign). RPBE met it. Trends between faces are barely tested. No measured case had a halogen, a precursor or a large ligand, or was on Mo or a silicide.", "That check is of clean faces. Among spectators only two values were checked, water's binding among O on Ru and CO's barrier to burning among O on Rh (with 0.44 of a layer, against the measured 0.5), and the mean absolute error was 0.18 eV (20% of the mean size) in rev-vdW-DF2, 0.33 (37%) in r²SCAN+rVV10, 0.18 (21%) in optB88-vdW and 0.27 (30%) in RPBE. These are too few for a pass.", "A lower arrangement may exist. A fragment that is no step's reactant has seldom had such a start.", "Of 161 random states and tops on covered faces, a search twice as long from another seed found one lower by over 0.1 eV for 29 (18%), by 1.12 eV at most, and only a higher one for 25. It found one for 1 of the 2 that had none.", "In 14 random cases with no spin in the narrower cells, VASP's r²SCAN+rVV10 gave the saddles' heights over their two ends within 0.008 eV of this program's on average (1.0% of their mean size), and 0.04 eV at worst."], "outcome": "The top is a saddle that was converged on DFT's forces, with a negative curvature along its mode. DFT relaxations from its two sides gave the structures before and after it. Those could stop at 0.05 eV/Å, so either may be a shelf and no true minimum.", "top_above_the_reactants_eV": {"covered": {"rev-vdW-DF2": 0.93, "r²SCAN+rVV10": 0.88, "optB88-vdW": 1.06, "RPBE": 1.17, "range": "0.29 eV, 29% of their mean size (0.18 eV without RPBE)"}, "clean": {"rev-vdW-DF2": 0.46, "r²SCAN+rVV10": 0.39, "optB88-vdW": 0.56, "RPBE": 0.56}}, "top_above_the_free_molecule_eV": {"covered": {"rev-vdW-DF2": 0.3, "r²SCAN+rVV10": 0.02, "optB88-vdW": 0.38, "RPBE": 1.69, "range": "1.67 eV, 279% of their mean size (0.36 eV without RPBE)", "signs": "too near zero to tell"}, "clean": {"rev-vdW-DF2": -0.46, "r²SCAN+rVV10": -0.72, "optB88-vdW": -0.37, "RPBE": 0.29}}, "top_above_the_products_eV": {"covered": {"rev-vdW-DF2": 0.64, "r²SCAN+rVV10": 0.72, "optB88-vdW": 0.68, "RPBE": 0.55, "range": "0.17 eV, 26% of their mean size (0.08 eV without RPBE)"}, "clean": {"rev-vdW-DF2": 1.25, "r²SCAN+rVV10": 1.32, "optB88-vdW": 1.25, "RPBE": 1.21}}, "reaction_energy_eV": {"covered": {"rev-vdW-DF2": 0.29, "r²SCAN+rVV10": 0.17, "optB88-vdW": 0.38, "RPBE": 0.62, "range": "0.45 eV, 123% of their mean size (0.21 eV without RPBE)", "signs": "agree"}, "clean": {"rev-vdW-DF2": -0.79, "r²SCAN+rVV10": -0.92, "optB88-vdW": -0.69, "RPBE": -0.65}}, "rise_of_the_top_from_the_clean_face_eV": {"rev-vdW-DF2": 0.76, "r²SCAN+rVV10": 0.74, "optB88-vdW": 0.75, "RPBE": 1.39, "range": "0.65 eV, 71% of their mean size (0.02 eV without RPBE)", "signs": "agree"}, "rates": {"about": "By transition-state theory, at kT/h over the highest in free energy of the top and the two sides, with no tunnelling, diffusion or count of equivalent paths. Where two fragments meet, a constant is per site, and is to be multiplied by both coverages. The adsorbate's atoms vibrate harmonically on a rigid slab, with imaginary modes and those under 50 cm⁻¹ raised to that, which understates the entropy of what is loosely bound. They leave out the layer's own vibrations and the entropy of its arrangements.", "°C": [200, 300, 400], "forward": {"rev-vdW-DF2_zero_point_change_to_the_top_eV": -0.15, "rev-vdW-DF2_prefactor_over_the_top_at_300_°C_per_s": "1.2e+12", "log10_rate_constant_per_s": {"rev-vdW-DF2": [3.7, 5.2, 6.3], "r²SCAN+rVV10": [4.2, 5.6, 6.6], "optB88-vdW": [2.4, 4.1, 5.3], "RPBE": [1.2, 3.1, 4.5], "range": [3.0, 2.5, 2.1], "range_without_RPBE": [1.8, 1.5, 1.3]}}, "backward": {"rev-vdW-DF2_zero_point_change_to_the_top_eV": -0.04, "rev-vdW-DF2_prefactor_over_the_top_at_300_°C_per_s": "1.7e+13", "log10_rate_constant_per_s": {"rev-vdW-DF2": [6.7, 7.9, 8.8], "r²SCAN+rVV10": [6.0, 7.3, 8.3], "optB88-vdW": [6.4, 7.7, 8.5], "RPBE": [7.8, 8.8, 9.5], "range": [1.8, 1.5, 1.2], "range_without_RPBE": [0.7, 0.6, 0.5]}}, "from_the_gas": {"about": "Of an ideal gas that is trapped at every collision, and then either leaves or takes this step, on 15 sites a nm². It assumes a free way to where the path begins, which may be a ready hole in the layer, so the real chance may be orders of magnitude lower.", "collisions_per_site_and_s_at_10_Pa": [14000.0, 13000.0, 12000.0], "log10_chance_per_collision_if_the_way_in_is_free": {"rev-vdW-DF2": [-6.9, -6.3, -5.9], "r²SCAN+rVV10": [-3.9, -3.9, -3.8], "optB88-vdW": [-7.7, -7.0, -6.5], "RPBE": [-21.6, -18.5, -16.3], "range": [17.7, 14.6, 12.5], "range_without_RPBE": [3.8, 3.1, 2.7]}}}, "in_rev-vdW-DF2": {"apart": {"CH3OH*": "O to 1 Ir", "CH2OH*": "C to 1 Ir; O to 1 Ir", "H*": "H to 2 Ir"}, "along_the_path": {"before": {"eV_against_the_top_on_the_structures_mesh": -0.91, "parting_C1–H4_Å": 1.1, "bonded": "O to 1 Ir"}, "top": {"eV_against_the_top_on_the_structures_mesh": 0.0, "parting_C1–H4_Å": 1.51, "bonded": "C to 1 Ir; H to 1 Ir; O to 1 Ir"}, "after": {"eV_against_the_top_on_the_structures_mesh": -0.5, "parting_C1–H4_Å": 2.31, "bonded": "C to 1 Ir; H to 3 Ir; O to 1 Ir"}}, "at_the_top": {"bonds_to_the_slab_Å": {"C1–Ir(s)": [2.29], "H4–Ir(s)": [1.68], "O5–Ir(s)": [2.36]}, "own_bonds_Å": {"C1–H2": 1.09, "C1–H3": 1.1, "C1–O5": 1.43, "O5–H6": 0.98}, "bader_charge_e": 0.13, "bader_charges_e": {"C1": 0.34, "H2": 0.1, "H3": 0.08, "H4": 0.06, "O5": -1.04, "H6": 0.6}, "work_function_eV": {"the_layer_alone": 6.43, "with_it": 6.18}, "wavenumbers_cm-1": "837i 143 167 185 248 377 491 509 774 945 1118 1181 1310 1398 1817 2966 3071 3476", "to_the_nearest_spectators_Å": ["H6–O(l) 2.05", "H2–C(l) 2.63", "H3–O(l) 2.67"], "structure_Å": "C1 0.00 0.00 1.42; H2 0.23 0.94 1.94; H3 -0.84 -0.50 1.93; H4 -0.85 -0.29 0.21; O5 1.15 -0.84 1.40; H6 0.91 -1.75 1.71; Ir(s) -0.08 0.90 -0.68; Ir(s) 1.99 -0.76 -0.79; O(l) 0.79 -3.59 2.60; C(l) 2.54 2.18 1.81; O(l) -3.30 -0.95 2.87"}}, "notes": ["In RPBE the reactant lies above the free molecule at this structure, so barriers and rates from that state mean little there."], "doubts": ["Some of these results are doubtful; see the notes after them."], "notes_on_the_results": {"doubts": ["In rev-vdW-DF2 1 of 4 starts of CH2OH* on the clean face didn't stay as they were. The lowest of those became CHOH* + H*, 0.53 eV below the given state, which may be short-lived."]}, "run_times": ["a search for a fragment's layers with the learned potential PET-MAD (116 atoms): 2,679 s on 16 vCPUs (AMD EPYC).", "anneals by molecular dynamics, and relaxations with a learned potential, and not DFT (92 atoms): 145 s on one shared H100.", "relaxations with a learned potential, and not DFT (92 atoms): 2 s on one shared H100.", "rev-vdW-DF2 relaxation of a slab in our DFT code, 5 runs (92 atoms): 121 to 818 s each on 16 vCPUs (AMD EPYC, Intel Xeon).", "rev-vdW-DF2 single point on a slab in our DFT code, with a search for lower electronic states, 3 runs (92 to 98 atoms): 45 to 1,274 s each on 16 vCPUs (AMD EPYC, Intel Xeon).", "a search for a fragment's poses with the learned potential PET-MAD (78 atoms): 302 s on 16 vCPUs (Intel Xeon).", "a search for a step's saddles with the learned potential PET-MAD, 2 runs (78 to 98 atoms): 1,077 to 4,069 s each on 16 vCPUs (AMD EPYC, Intel Xeon).", "a search for a fragment's poses among spectators with the learned potential PET-MAD (98 atoms): 337 s on 16 vCPUs (Intel Xeon).", "rev-vdW-DF2 search for a saddle and its ends in our DFT code, with the learned potential PET-MAD choosing the steps (98 atoms): 925 s on 16 vCPUs (AMD EPYC).", "r²SCAN+rVV10 single point on a slab in our DFT code, with a search for lower electronic states, 2 runs (92 to 98 atoms): 203 to 243 s each on 16 vCPUs (AMD EPYC).", "optB88-vdW single point on a slab in our DFT code, with a search for lower electronic states, 2 runs (92 to 98 atoms): 72 to 93 s each on 16 vCPUs (AMD EPYC, Intel Xeon).", "RPBE single point on a slab in our DFT code, with a search for lower electronic states, 2 runs (92 to 98 atoms): 74 to 116 s each on 16 vCPUs (AMD EPYC, Intel Xeon).", "rev-vdW-DF2 force constants of an adsorbate by finite differences in our DFT code (98 atoms): 611 s on 16 vCPUs (AMD EPYC)."]}